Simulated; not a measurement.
{"formula": "La3Ni2Ga", "space_group": "P2_1/c", "property": "plasma frequency and Fermi velocity", "method": {"name": "r²SCAN", "program": "The DFT code and BoltzTraP2 26.3.1", "known_error": "In our tests on 28 metals, its plasma frequencies missed the measured ones by 13% in the median and were mostly too high, most of all in the magnets Fe and FeSn, at 1.7 and 2.6 times the measured."}, "notes": ["BoltzTraP2 interpolated the bands from 5712 irreducible k-points. The sums over the Fermi surface are at 300 K, without spin–orbit coupling. The plasma frequency is Drude's, unscreened. All electrons are taken to have one mean free path λ, which isn't calculated. Correlations that make electrons heavier are left out."], "values": {"plasma_frequency_eV": 1.58, "rms_fermi_velocity_1e5_m_per_s": 1.62, "resistivity_times_mean_free_path_1e-16_ohm_m2": 34.4, "lowest_plasma_frequency_eV": 1.49, "highest_plasma_frequency_eV": 1.65, "resistivity_times_mean_free_path_along_best_axis_1e-16_ohm_m2": 30.6, "resistivity_times_mean_free_path_along_worst_axis_1e-16_ohm_m2": 40.1}, "structure": {"cell": {"a": 6.269, "b": 11.386, "c": 9.099, "beta": 112.76}, "sites": [["La", "4e", 0.1763, 0.2325, 0.3398], ["La", "4e", 0.2157, 0.5898, 0.9748], ["La", "4e", 0.3102, 0.5486, 0.5956], ["Ni", "4e", 0.1738, 0.5135, 0.2762], ["Ni", "4e", 0.3421, 0.132, 0.6346], ["Ga", "4e", 0.3997, 0.702, 0.3171]], "relaxed_in": "r²SCAN", "starting_structure": "a calculated one from the Alexandria database"}, "ground_state": {"method": "r²SCAN", "program": "dft", "energy_above_hull_meV_per_atom": 45, "magnetic_order": "none"}, "notes_on_the_results": {"notes": ["The plasma frequency is 1.65 eV at 9° from c, 1.59 along b and 1.49 at 9° from the normal to the bc plane, with a root mean square of 1.58. On their own k-mesh, these sums have 0.91 states per eV and atom at the Fermi level.", "The resistivity times λ is 30.6 × 10⁻¹⁶ Ω m² at 3° from c, 33.8 along b and 40.1 at 3° from the normal to the bc plane, with a harmonic mean of 34.4."]}, "run_times": {"this_property": ["r²SCAN single point with band energies, 24 runs (24 atoms, 80 k-points): from 57 s (bands at 42 k-points) to 4.7 min (bands at 513 k-points) on 16 vCPUs (Intel Xeon), summing to 68 min.", "BoltzTraP2, band interpolation and Boltzmann transport, 5 runs (24 atoms): from 3 s (15 bands, 42 irreducible k-points) to 28 s (16 bands, 2,052 irreducible k-points) on 4 vCPUs (Intel Xeon), summing to 44 s.", "BoltzTraP2, band interpolation and Boltzmann transport (24 atoms, 16 bands, 5,712 irreducible k-points): 77 s on 32 vCPUs (AMD EPYC).", "Together these used 19 vCPU-hours."]}}